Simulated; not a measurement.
{"formula": "RbFe2S3", "space_group": "Cmcm", "property": "magnetic ordering temperature, exchange couplings and magnons", "method": {"name": "r²SCAN linear response, with a classical Monte Carlo", "program": "The DFT code and UppASD 6.0.2", "known_error": "On insulators it came within a fifth of the measured ordering temperature for 10 of 16 in our first test, but within a quarter for only 3 of 11 in a second, where it gave 0.5 to 5 times the measured one."}, "notes": ["The spins are turned slightly, with all the electrons free to relax, and the energy is mapped on E = −Σ J e·e over pairs of unit vectors, so a positive J favours parallel spins.", "The response is on a k-mesh of 32 points, with 252 empty bands and a smearing of 0.05 eV.", "The Curie–Weiss temperature is much rougher than an ordering temperature, and can have the wrong sign where couplings compete.", "A coupling's neighbours are the number of such pairs that an atom of its first site has, on average.", "With the same couplings, quantum spins S would have mean-field and Curie–Weiss temperatures (S + 1)/S times as large as these classical ones.", "For Cr, Mn, Fe and Ni, r²SCAN's couplings are about 1.1 to 1.7 times too strong (judging by Alaei et al., arXiv:2504.15764). Classical spins order too low, which partly hides that in the temperature.", "The remaining notes are on the crystal's structure and ground state.", "r²SCAN can choose the wrong magnetic order, or give one to a crystal that really has none."], "caution": "Some of these results are doubtful; see the notes after them.", "values": {"neel_temperature_K": null, "mean_field_temperature_K": 1900, "curie_weiss_temperature_K": -1530, "model_keeps_the_order": true, "magnon_bandwidth_meV": 283, "fastest_magnon_speed_km_per_s": 95, "mean_spins_with_what_they_induce_μB": {"Fe": 3.72}, "chief_couplings": [{"pair": "Fe–Fe", "distance_Å": 2.67, "neighbours": 1, "spins": "parallel", "J_meV": 57.6}, {"pair": "Fe–Fe", "distance_Å": 2.75, "neighbours": 2, "spins": "opposed", "J_meV": -178.0}, {"pair": "Fe–Fe", "distance_Å": 3.83, "neighbours": 2, "spins": "opposed", "J_meV": -41.5}, {"pair": "Fe–Fe", "distance_Å": 5.5, "neighbours": 2, "spins": "parallel", "J_meV": -7.9}, {"pair": "Fe–Fe", "distance_Å": 6.55, "neighbours": 1, "spins": "opposed", "J_meV": -2.5}, {"pair": "Fe–Fe", "distance_Å": 7.85, "neighbours": 4, "spins": "half opposed", "J_meV": -0.38}, {"pair": "Fe–Fe", "distance_Å": 7.85, "neighbours": 4, "spins": "half opposed", "J_meV": 0.03}]}, "structure": {"cell": {"a": 9.218, "b": 11.472, "c": 5.496}, "sites": [["Rb", "4c", 0, 0.1707, 0.25], ["Fe", "8e", 0.3553, 0, 0], ["S", "4c", 0, 0.6134, 0.25], ["S", "8g", 0.2257, 0.8911, 0.25]], "relaxed_in": "r²SCAN", "starting_structure": "a measured one from the Crystallography Open Database"}, "ground_state": {"method": "r²SCAN", "program": "dft", "energy_above_hull_meV_per_atom": 0, "magnetic_order": "antiferromagnetic"}, "notes_on_the_results": {"notes": ["In this calculation it is an insulator.", "All of one atom's couplings add up to: Fe +491 meV. In such a sum each counts as positive where it favours this order. The model fades them out between 7 and 14 Å, and each sum is of the faded ones, though the chief couplings are given whole. In the model, parallel spins lie 443 meV per spin above this order, with the structure held.", "In the model this order is stable against every small turn, so no spiral, canting or other order lies lower.", "In a classical Monte Carlo (UppASD) it orders at 276 K, against 1900 K in mean field. Its couplings of over a twentieth of the strongest join the spins only into chains. The Monte Carlo's figure then rests on what little holds the order together, and on the shape of the sample that was simulated, so it isn't given as a value. Whether and where the real crystal orders would also depend on quantum fluctuations and on the anisotropy, which is left out.", "The magnons are from linear spin-wave theory without anisotropy. The long waves' speed in the slowest direction couldn't be settled.", "The remaining notes are on the crystal's structure and ground state.", "Without a U, the gap in r²SCAN of a compound with moments on an open d shell can be several times too narrow."]}, "run_times": {"this_property": ["r²SCAN single point (24 atoms, 32 k-points, spin-polarised, light settings): 12 s on 16 vCPUs (AMD EPYC).", "r²SCAN single point with exchange couplings (24 atoms, 32 k-points, spin-polarised): 8.0 min on 16 vCPUs (AMD EPYC).", "UppASD, classical Heisenberg Monte Carlo temperature scan with the model's ground state and spin waves (8 spins and 612 couplings per cell, supercells of some thousands of spins): 29 s on 16 vCPUs (AMD EPYC).", "Together these used 2.3 vCPU-hours."]}}